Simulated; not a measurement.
{"formula": "V2O3(OH)2", "space_group": "C2/m", "property": "phonon spectrum", "method": {"name": "harmonic phonons by finite displacements in r²SCAN+U+rVV10", "program": "The DFT code for the forces and phonopy 4.13 for the interpolation, with our own scripts for the force constants and sums", "known_error": "In our tests of r²SCAN on magnetic insulators, mostly with a U, the highest optical frequency at Γ, without any longitudinal shift, was typically 1% from the measured one and at worst 35% (17 crystals), and the entropy, which lacks the spins' part, up to 22% too low (4)."}, "notes": ["The force constants are from frozen waves at 14 distinct wavevectors, on a superlattice that is at least 11 Å across.", "The LO–TO splitting is from Born charges and ε∞ found by perturbation theory with PBEsol+U, on the crystal as relaxed in PBEsol+U, with a U of 2.4 eV on V, so the longitudinal modes and the highest frequency are less sure than the rest.", "The optical frequencies at Γ are without the shift of the longitudinal modes.", "The sums over the modes are given whether or not the crystal survives to each temperature, and leave out anharmonicity, thermal expansion and the spins' part.", "An instability between the calculated wavevectors could be missed, as could a weak one to a uniform strain.", "The Debye temperature is that of a Debye spectrum with the same mean frequency, and can lie far from the usual one, which rests on the sound waves.", "The dispersion's lines are in the reciprocal axes of the conventional cell, and run from Γ up to the wave that doubles the primitive cell. A point with * is interpolated, which is least sure for the lowest branches, and can make a real mode imaginary. At ζ = 0 the longitudinal modes have their shift for that direction.", "Wavevectors q are in the reciprocal axes of the conventional cell.", "The remaining notes are on the crystal's structure and ground state.", "r²SCAN+U+rVV10 can choose the wrong magnetic order, or give one to a crystal that really has none.", "A U can give moments to a compound with one d electron that really has none, as it does the metal SrVO₃, and VO₂, whose ions really pair."], "caution": "Some of these results are doubtful; see the notes after them.", "values": {"has_imaginary_modes": false, "highest_frequency_cm-1": 3219, "optical_frequencies_at_gamma_cm-1": [153, 179, 185, 215, 221, 235, 361, 387, 406, 438, 459, 493, 493, 497, 566, 621, 655, 759, 810, 879, 1055, 1066, 2918, 2923], "highest_longitudinal_frequency_at_gamma_cm-1": 3219, "frequencies_at_zone_boundary_cm-1": {"q = (0, 0, 1/2)": [38, 38, 146, 153, 187, 196, 225, 234, 266, 376, 404, 409, 443, 445, 502, 506, 529, 579, 633, 660, 781, 809, 873, 1055, 1065, 2931, 3158], "q = (1, 0, 0)": [63, 71, 72, 150, 155, 233, 248, 257, 290, 342, 370, 435, 467, 472, 497, 526, 562, 619, 628, 656, 839, 845, 983, 1054, 1067, 2918, 2930], "q = (1, 0, 1/2)": [71, 78, 139, 150, 150, 234, 248, 262, 342, 343, 391, 437, 454, 502, 506, 507, 558, 632, 639, 648, 786, 867, 873, 1054, 1066, 2944, 3009], "q = (1/2, 1/2, 0)": [90, 170, 203, 223, 232, 236, 292, 337, 365, 366, 404, 416, 439, 455, 486, 490, 504, 575, 610, 613, 736, 790, 804, 1138, 1143, 2919, 2922], "q = (1/2, 1/2, 1/2)": [98, 167, 200, 220, 232, 236, 294, 334, 356, 360, 391, 426, 432, 443, 467, 498, 520, 576, 588, 615, 740, 784, 800, 1142, 1145, 2923, 2923]}, "dispersion_cm-1": {"(ζ, 0, 0)": {"ζ = 0": [0, 0, 0, 153, 179, 186, 221, 235, 316, 387, 406, 438, 459, 483, 493, 497, 566, 600, 626, 655, 798, 879, 966, 1055, 1066, 2918, 2930], "ζ = 1/2": [33, 52, 85, 152, 152, 203, 234, 249, 307, 374, 379, 436, 464, 474, 497, 514, 563, 619, 627, 652, 813, 868, 985, 1055, 1067, 2918, 2930], "ζ = 1": [63, 71, 72, 150, 155, 233, 248, 257, 290, 342, 370, 435, 467, 472, 497, 526, 562, 619, 628, 656, 839, 845, 983, 1054, 1067, 2918, 2930]}, "(0, ζ, 0)": {"ζ = 0": [0, 0, 0, 153, 179, 185, 215, 235, 282, 361, 406, 438, 456, 493, 493, 497, 566, 600, 621, 655, 759, 810, 879, 1062, 1066, 2918, 2923], "ζ = 1/2": [92, 174, 198, 228, 230, 233, 297, 338, 365, 366, 404, 417, 445, 461, 462, 497, 502, 590, 592, 619, 733, 792, 802, 1138, 1143, 2920, 2922], "ζ = 1": [63, 71, 72, 150, 155, 233, 248, 257, 290, 342, 370, 435, 467, 472, 497, 526, 562, 619, 628, 656, 839, 845, 983, 1054, 1067, 2918, 2930]}, "(0, 0, ζ)": {"ζ = 0": [0, 0, 0, 153, 179, 187, 216, 221, 235, 381, 387, 406, 438, 459, 493, 497, 566, 574, 626, 655, 768, 824, 879, 1055, 1066, 2918, 3218], "ζ = 1/4*": [26, 30, 96, 152, 178, 203, 223, 232, 239, 377, 396, 407, 434, 458, 502, 510, 529, 589, 624, 660, 774, 817, 876, 1055, 1066, 2925, 3188], "ζ = 1/2": [38, 38, 146, 153, 187, 196, 225, 234, 266, 376, 404, 409, 443, 445, 502, 506, 529, 579, 633, 660, 781, 809, 873, 1055, 1065, 2931, 3158]}}, "density_of_states": {"bin_width_cm-1": 200, "percent_of_modes": [14, 24, 28, 13, 6, 7, 0, 0, 0, 0, 0, 0, 0, 0, 7, 1]}, "mean_frequency_cm-1": 661, "mean_frequency_by_element_cm-1": {"V": 303, "O": 454, "H": 1535}, "debye_temperature_of_the_mean_frequency_K": 1268, "widest_gap_cm-1": 1768, "branch_groups": [{"branches": 20, "range_cm-1": [0, 663], "kinetic_energy_percent": {"O": 68, "V": 30}}, {"branches": 3, "range_cm-1": [733, 987], "kinetic_energy_percent": {"H": 60, "O": 37}}, {"branches": 2, "range_cm-1": [1054, 1145], "kinetic_energy_percent": {"H": 93}}, {"branches": 2, "range_cm-1": [2913, 3219], "kinetic_energy_percent": {"H": 93}}], "zero_point_energy_meV_per_atom": 122.9, "vibrational_free_energy_meV_per_atom": {"50 K": 123, "100 K": 122, "200 K": 116, "298 K": 105, "600 K": 42, "1000 K": -90}, "vibrational_entropy_J_per_K_mol_atoms": {"50 K": 0.8, "100 K": 2.8, "200 K": 8.2, "298 K": 13.5, "600 K": 26.1, "1000 K": 37.0}, "isochoric_heat_capacity_J_per_K_mol_atoms": {"50 K": 1.6, "100 K": 4.8, "200 K": 11.1, "298 K": 15.2, "600 K": 20.3, "1000 K": 22.5}, "isochoric_specific_heat_at_298_K_J_per_g_K": 0.742, "mean_on_site_force_constant_N_per_m": {"V": 374, "O": 283, "H": 195}, "rms_displacement_along_one_axis_at_298_K_Å": {"V": 0.089, "O": 0.093, "H": 0.147}, "rms_displacement_along_one_axis_at_0_K_Å": {"V": 0.042, "O": 0.057, "H": 0.128}, "rms_displacement_by_axis_at_298_K_Å": {"V": {"a": 0.1, "b": 0.074, "c": 0.092}, "O": {"a": 0.099, "b": 0.084, "c": 0.096}, "H": {"a": 0.175, "b": 0.145, "c": 0.115}}}, "structure": {"cell": {"a": 11.591, "b": 2.995, "c": 4.919, "beta": 92.39}, "sites": [["V", "4i", 0.1441, 0, 0.8905], ["O", "2a", 0, 0, 0], ["O", "4i", 0.3116, 0, 0.8629], ["O", "4i", 0.3698, 0, 0.3604], ["H", "4i", 0.3558, 0, 0.5601]], "relaxed_in": "r²SCAN+U+rVV10 (U = 1 eV on V)", "starting_structure": "a calculated one from the Materials Project"}, "ground_state": {"method": "r²SCAN+U+rVV10", "program": "dft", "energy_above_hull_meV_per_atom": 46, "magnetic_order": "ferromagnetic", "kind_of_order_is_decided_in_this_method": false}, "notes_on_the_results": {"notes": ["The zone's boundary is listed only where a wave doubles the cell. The softest mode there has 61% of its kinetic energy on V and 39% on O, and moves the atoms mostly along a. O moves furthest.", "The displacements are rough, since they rest on long waves that slide layers, chains or molecules past one another.", "The forces are those of its calculated ferromagnetic order at 0 K.", "The remaining notes are on the crystal's structure and ground state.", "The magnetic order is undecided, since the lowest states are too close to rank with confidence.", "The gap depends on the order: in r²SCAN+U+rVV10 and on the same k-points, another state, with opposed spins and no net moment, has a gap that is 0.11 eV wider."]}, "run_times": {"this_property": ["r²SCAN+U+rVV10 single point, 170 runs (spin-polarised): from 26 s (9 atoms, 768 k-points) to 2.7 min (36 atoms, 192 k-points) on 16 vCPUs, summing to 3.9 h.", "PBEsol+U single point, 5 runs (9 atoms, spin-polarised): from 5 s (60 k-points, light settings) to 16 s (480 k-points) on 4 vCPUs (AMD EPYC), summing to 43 s.", "PBEsol+U search for the lowest filling of the orbitals, 2 runs (9 atoms, 36 k-points, spin-polarised, light settings): 4 to 10 s each on 4 vCPUs (AMD EPYC).", "PBEsol+U relaxation, 2 runs (9 atoms, spin-polarised): 12 s (480 k-points, 2 steps) and 15 s (240 k-points, 9 steps) on 16 vCPUs (AMD EPYC).", "PBEsol+U single point with band energies (9 atoms, 480 k-points, bands at 355 k-points, spin-polarised): 10 s on 16 vCPUs (AMD EPYC).", "PBEsol+U single point with band energies (9 atoms, 480 k-points, bands at 47 k-points, spin-polarised): 20 s on 4 vCPUs (AMD EPYC).", "PBEsol+U DFPT permittivity and Born charges with their ground state (9 atoms, 288 k-points, further k-points of its own for the field's response, spin-polarised): 27 s on 16 vCPUs (AMD EPYC).", "phonopy, phonon spectrum and thermal properties from given force constants (9 atoms): 7 s on 4 vCPUs (AMD EPYC).", "phonopy, phonon density of states from given force constants (9 atoms): 5 s on 4 vCPUs (AMD EPYC).", "phonopy, phonon dispersion from given force constants (9 atoms): 2 s on 4 vCPUs (AMD EPYC).", "Together these used 62 vCPU-hours."]}}